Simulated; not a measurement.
{"formula": "RbBaMnO4", "space_group": "Pnma", "property": "band gap", "method": {"name": "HSE06, without phonons or spin–orbit coupling", "program": "dft", "known_error": "In our tests on 44 magnetic insulators of 3d metals, HSE06 missed the measured gap, mostly an edge of absorption, by 0.7 eV on average, and was usually too wide."}, "notes": ["The least direct gap is taken within one spin.", "Excitations within a partly filled d shell can absorb light far below this gap.", "Coordinates of k are in the reciprocal axes of the conventional cell.", "The remaining notes are on the crystal's structure and ground state.", "r²SCAN+U can choose the wrong magnetic order, or give one to a crystal that really has none."], "caution": "The crystal's structure or ground state is in some doubt; see the notes after the results.", "values": {"band_gap_eV": 3.5, "gap_type": "indirect", "valence_top_at": "Γ", "conduction_bottom_at": "zone-boundary point k = (0, 0.5, 0.5)", "least_direct_gap_eV": 3.56, "least_direct_gap_at": "Γ", "sizes_of_the_largest_moments_within_atomic_spheres_μB": {"Mn": 1.55}}, "structure": {"cell": {"a": 7.905, "b": 5.876, "c": 10.315}, "sites": [["Rb", "4c", 0.1547, 0.25, 0.0852], ["Ba", "4c", 0.4939, 0.25, 0.8075], ["Mn", "4c", 0.2303, 0.25, 0.4165], ["O", "4c", 0.0171, 0.25, 0.4204], ["O", "4c", 0.303, 0.25, 0.5714], ["O", "8d", 0.2039, 0.5122, 0.8392]], "relaxed_in": "r²SCAN+U (U = 1.7 eV on Mn)", "starting_structure": "a calculated one from the Materials Project"}, "ground_state": {"method": "r²SCAN+U", "program": "dft", "energy_above_hull_meV_per_atom": 0, "band_gap_eV": 2.09, "magnetic_order": "ferromagnetic", "kind_of_order_is_decided_in_this_method": false}, "notes_on_the_results": {"notes": ["Both edges belong to the majority spin.", "The remaining notes are on the crystal's structure and ground state.", "The magnetic order is undecided, since the lowest states are too close to rank with confidence.", "The gap depends on the order: in r²SCAN+U and on the same k-points, another state, with opposed spins and no net moment, has a gap that is 0.11 eV wider."]}, "run_times": {"this_property": ["HSE06 single point with band energies (28 atoms, 18 k-points, bands at 8 k-points, spin-polarised): 2.0 min on 16 vCPUs (Intel Xeon)."]}}